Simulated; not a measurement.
{"formula": "Sr2Sb2O7", "space_group": "Imma", "property": "dielectric response", "method": {"name": "r²SCAN perturbation theory, at 0 K", "program": "dft", "known_error": "In our tests against measurements, in r²SCAN, electronic permittivities of main-group and closed-shell compounds were typically 4% too high (65 crystals), and static ones under 20 were 4% off (85, mostly measured at room temperature)."}, "notes": ["The indices and the reflectance, at normal incidence, hold well below the gap and above the vibrations, and the polarisability is by Clausius and Mossotti's relation. A single permittivity is a mean over directions, and the single index and the reflectance follow from the mean electronic permittivity. The principal indices are listed lowest first, and the birefringence is their spread.", "Tensors have x along a and y in the plane of a and b, and a Born tensor is that of the atom at its site's listed position, with a row for each direction of the field. An element's sites are numbered in the structure's order.", "The listed frequencies are harmonic, at Γ and transverse, with each degenerate set given once. Stability away from Γ wasn't calculated.", "The values leave out spin–orbit coupling.", "The remaining notes are on the crystal's structure and ground state.", "The gap in r²SCAN is typically 20 to 30% too narrow, by our tests."], "structure": {"cell": {"a": 7.483, "b": 10.4, "c": 7.713}, "sites": [["Sr", "4a", 0, 0, 0], ["Sr", "4c", 0.25, 0.25, 0.25], ["Sb", "4b", 0, 0, 0.5], ["Sb", "4d", 0.25, 0.25, 0.75], ["O", "4e", 0, 0.25, 0.8467], ["O", "8h", 0, 0.0913, 0.2819], ["O", "16j", 0.203, 0.1188, 0.5695]], "relaxed_in": "r²SCAN", "starting_structure": "a calculated one from the Materials Project"}, "values": {"static_permittivity": 13.4, "electronic_permittivity": 3.7, "ionic_permittivity": 9.7, "refractive_index": 1.92, "principal_refractive_indices": [1.916, 1.921, 1.931], "birefringence": 0.015, "reflectance_below_the_gap": 0.1, "electronic_polarisability_Å3_per_formula_unit": 17.0, "static_permittivity_tensor": [[11.3, 0, 0], [0, 13.8, 0], [0, 0, 15.1]], "electronic_permittivity_tensor": [[3.73, 0, 0], [0, 3.69, 0], [0, 0, 3.67]], "born_charges_e": [{"site": "Sr1", "mean": 2.56, "tensor": [[2.63, 0, 0], [0, 2.21, -0.12], [0, -0.03, 2.85]]}, {"site": "Sr2", "mean": 2.56, "tensor": [[2.5, 0, -0.36], [0, 2.65, 0], [-0.55, 0, 2.53]]}, {"site": "Sb1", "mean": 4.86, "tensor": [[4.99, 0, 0], [0, 5.18, 0.24], [0, 0.72, 4.42]]}, {"site": "Sb2", "mean": 4.96, "tensor": [[5.25, 0, 0.37], [0, 4.95, 0], [0.14, 0, 4.69]]}, {"site": "O1", "mean": -2.18, "tensor": [[-3.27, 0, 0], [0, -1.63, 0], [0, 0, -1.62]]}, {"site": "O2", "mean": -2.1, "tensor": [[-1.79, 0, 0], [0, -2.02, 0.25], [0, 0.23, -2.5]]}, {"site": "O3", "mean": -2.14, "tensor": [[-2.13, -0.53, -0.29], [-0.56, -2.33, -0.64], [-0.3, -0.66, -1.97]]}], "infrared_active_frequencies_cm-1": [60, 64, 89, 113, 116, 119, 134, 137, 148, 161, 167, 197, 207, 222, 223, 229, 284, 292, 294, 330, 344, 348, 379, 383, 410, 410, 443, 456, 622, 637, 647, 661, 675, 724], "permittivity_that_each_adds": [1.11, 0.0, 0.43, 0.55, 0.14, 0.0, 0.33, 0.55, 0.09, 0.06, 0.01, 0.48, 0.25, 0.36, 1.0, 0.02, 0.1, 1.16, 0.05, 0.31, 0.0, 0.79, 0.08, 0.02, 0.72, 0.02, 0.04, 0.26, 0.11, 0.18, 0.3, 0.18, 0.0, 0.01], "other_optical_frequencies_cm-1": [102, 114, 165, 168, 185, 226, 235, 287, 288, 301, 326, 327, 347, 356, 376, 386, 416, 442, 455, 463, 464, 556, 567, 587, 649, 687, 753, 770, 776], "highest_polar_longitudinal_frequency_cm-1": 753}, "ground_state": {"method": "r²SCAN", "program": "dft", "energy_above_hull_meV_per_atom": 0, "magnetic_order": "none"}, "notes_on_the_results": {"notes": ["Of the 9.70 that the ions add to the mean permittivity, 1.16 comes from the vibration at 292 cm⁻¹ (kinetic energy 81% O and 13% Sb), 1.11 from that at 60 cm⁻¹ (89% Sr) and 1.00 from that at 223 cm⁻¹ (46% Sb, 43% O and 12% Sr). The polar vibrations' mean frequency, weighted by what each adds and taken over inverse squares, is 133 cm⁻¹.", "The lowest optical vibration's kinetic energy is 89% Sr, and the highest one's 100% O.", "The structure's symmetry forbids piezoelectricity."]}, "run_times": {"this_property": ["r²SCAN DFPT Γ-point phonons, permittivity and Born charges with their ground state (22 atoms, 4×4×4 k-mesh, 4×4×4 k-mesh for the density and further k-points of its own for the field's response): 74 s on 16 vCPUs (AMD EPYC)."]}}